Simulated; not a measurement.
{"formula": "LaCoGe3", "space_group": "I4mm", "property": "relaxed structure and ground state", "method": {"name": "r²SCAN", "program": "dft", "in_general": "The crystal is relaxed with density functional theory in a plane-wave PAW code, using r²SCAN, a meta-GGA functional, with spin. DFT starts from a learned potential's guess (PET-MAD or PET-OMat) where that lies near the starting structure, and from the starting structure too where the guess goes far. A few collinear magnetic orders are tried wherever a moment survives, and the relaxation keeps the starting symmetry unless such an order lowers it. All this is at 0 K, for perfectly ordered crystals, without zero-point energy, spin–orbit coupling, a Hubbard U or long-range dispersion forces.", "caveats": ["r²SCAN puts the magnetic metals Cr, Fe and Co too low in energy beside many of their compounds, so one that has been made can seem unstable, most of all where that element is among its competing phases. In our tests, the formation energies of CoSb, Co₂P, Zr₂Co, HfCo₂, FeGe, FeSi and Cr₃Si lay about 0.1 to 0.2 eV per atom above measured ones, but those of Pt's alloys with Cr or Fe (CrPt₃, FePt, FePt₃ and Fe₃Pt) lay about as far below."]}, "notes": ["r²SCAN puts the magnetic metals Cr, Fe and Co too low in energy beside many of their compounds, so one that has been made can seem unstable, most of all where that element is among its competing phases. In our tests, the formation energies of CoSb, Co₂P, Zr₂Co, HfCo₂, FeGe, FeSi and Cr₃Si lay about 0.1 to 0.2 eV per atom above measured ones, but those of Pt's alloys with Cr or Fe (CrPt₃, FePt, FePt₃ and Fe₃Pt) lay about as far below."], "structure": {"cell": {"a": 4.342, "c": 9.855}, "sites": [["La", "2a", 0, 0, 0], ["Co", "2a", 0, 0, 0.3341], ["Ge", "2a", 0, 0, 0.5667], ["Ge", "4b", 0, 0.5, 0.2415]], "relaxed_in": "r²SCAN", "starting_structure": "a measured one from the Crystallography Open Database", "before_relaxation": {"space_group": "I4mm", "cell": {"a": 4.35, "c": 9.868}, "sites": [["La", "2a", 0, 0, 0], ["Co", "2a", 0, 0, 0.3361], ["Ge", "2a", 0, 0, 0.5659], ["Ge", "4b", 0, 0.5, 0.2353]]}}, "values": {"volume_Å3_per_atom": 18.58, "density_g_per_cm3": 7.43, "formation_energy_eV_per_atom": -0.569, "cohesive_energy_eV_per_atom": 4.63, "band_gap_eV": 0.0, "magnetic_order": "none"}, "measured": ["Measured at an unlisted temperature: a = 4.350 Å and c = 9.868 Å (Pecharsky et al., Physical Review B 47, 11839, 1993; COD 1527923). The relaxed volume is 0.5% smaller. In the measured cell, the relaxed fractional coordinates put every atom within 0.05 Å of its measured place."], "notes_on_the_results": {"notes": ["Relaxed LaCoGe₃: space group I4mm, 5 atoms in the primitive cell, 18.58 Å³ per atom, 7.43 g/cm³", "Neighbours: La has 12 Ge (4 at 3.14, 4 at 3.22 and 4 at 3.35 Å) and 5 Co (1 at 3.29 and 4 at 3.48 Å). Co has 5 Ge (1 at 2.29 and 4 at 2.35 Å) and 5 La (1 at 3.29 and 4 at 3.48 Å). Ge1 has 1 Co at 2.29 Å, 4 Ge at 2.77 Å and 4 La at 3.14 Å. Ge2 has 2 Co at 2.35 Å (134° apart), 6 Ge (2 at 2.77 and 4 at 3.07 Å) and 4 La (2 at 3.22 and 2 at 3.35 Å).", "Formation energy: −0.569 eV per atom, from double hcp La (space group P6_3/mmc), ferromagnetic fcc Co (space group Fm-3m, lower in r²SCAN than its usual form) and Ge (space group Fd-3m).", "Magnetism: no moments. No lower state came from starting with parallel or opposed spins.", "Band gap (r²SCAN): none, so it is a metal. The density of states at the Fermi level, averaged over about 0.1 eV, is 0.35 per eV per atom."]}, "run_times": {"this_calculation": ["r²SCAN single point, 11 runs: from 8 s (5 atoms, 400 k-points, light settings) to 30 s (10 atoms, 216 k-points, spin-polarised, light settings) on 4 vCPUs (AMD EPYC), summing to 2.6 min.", "r²SCAN single point (10 atoms, 256 k-points, spin-polarised, light settings): 16 s on 16 vCPUs (AMD EPYC).", "r²SCAN relaxation (5 atoms, 400 k-points, 4 steps): 13 s on 4 vCPUs (AMD EPYC).", "r²SCAN single point with band energies (5 atoms, 512 k-points, bands at 210 k-points): 25 s on 4 vCPUs (AMD EPYC).", "Together these used 17 vCPU-minutes."]}}